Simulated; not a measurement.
{"formula": "Bi2O3", "space_group": "P31c", "property": "electronic permittivity and Born charges", "method": {"name": "HSE06 perturbation theory, with the ions held, on the structure from r²SCAN", "program": "dft", "known_error": "In our tests of HSE06 on 19 crystals without moments, the electronic permittivity was typically 2% from the measured one, and at worst 35% too low."}, "notes": ["The indices and the reflectance, at normal incidence, hold well below the gap and above the vibrations, and the polarisability is by Clausius and Mossotti's relation. A single permittivity is a mean over directions, and the single index and the reflectance follow from the mean electronic permittivity. The principal indices are listed lowest first, and the birefringence is their spread.", "Tensors have x along a and y in the plane of a and b, and a Born tensor is that of the atom at its site's listed position, with a row for each direction of the field. An element's sites are numbered in the structure's order.", "The structure's stability wasn't tested in HSE06.", "The values leave out spin–orbit coupling.", "The remaining notes are on the crystal's structure and ground state.", "With spin–orbit coupling a gap in r²SCAN is usually too narrow, so it needn't be nearer the real one than the gap without."], "structure": {"cell": {"a": 7.803, "c": 6.087}, "sites": [["Bi", "2b", "1/3", "2/3", 0], ["Bi", "6c", 0.1435, 0.3413, 0.4979], ["O", "6c", 0.0807, 0.4922, 0.8005], ["O", "6c", 0.116, 0.867, 0.1173]], "relaxed_in": "r²SCAN", "starting_structure": "a calculated one from the Materials Project"}, "values": {"electronic_permittivity": 6.03, "refractive_index": 2.46, "principal_refractive_indices": [2.444, 2.444, 2.48], "birefringence": 0.035, "reflectance_below_the_gap": 0.178, "electronic_polarisability_Å3_per_formula_unit": 12.0, "electronic_permittivity_tensor": [[5.97, 0, 0], [0, 5.97, 0], [0, 0, 6.15]], "born_charges_e": [{"site": "Bi1", "mean": 3.87, "tensor": [[4.35, -0.44, 0], [0.44, 4.35, 0], [0, 0, 2.92]]}, {"site": "Bi2", "mean": 4.45, "tensor": [[4.97, -0.53, 0.31], [-0.53, 3.47, 0.1], [-0.05, -0.08, 4.9]]}, {"site": "O1", "mean": -2.91, "tensor": [[-2.15, -0.55, -0.1], [-0.74, -3.43, -0.61], [0.36, -0.29, -3.14]]}, {"site": "O2", "mean": -2.83, "tensor": [[-2.7, -1.1, -0.58], [-0.93, -3.06, 0.14], [-0.31, 0.02, -2.73]]}]}, "measured": ["Measured on Bi2O3 (cubic): refractive index 2.42 (at 589 nm).", "Measured on Bi2O3 (α (bismite), P21/c): refractive index 2.42 (at 589 nm)."], "ground_state": {"method": "r²SCAN", "program": "dft", "energy_above_hull_meV_per_atom": 35, "magnetic_order": "none"}, "notes_on_the_results": {"notes": ["The remaining notes are on the crystal's structure and ground state.", "The crystal lies 35 meV per atom above another structure of this formula, a measured one (COD 1526458) in space group P2_1/c.", "Without spin–orbit coupling, a wide gap in r²SCAN of an oxide of Bi is typically within about 10% of the measured edge of absorption."]}, "run_times": {"this_property": ["HSE06 single point (20 atoms, 3×3×3 k-mesh): 33 s on 16 vCPUs (AMD EPYC).", "HSE06 DFPT permittivity and Born charges with their ground state (20 atoms, 3×3×3 k-mesh, 6×6×6 k-mesh for the field's response in a reduced basis, 2×2×2 k-mesh for the exact exchange in that response): 42 min on 32 vCPUs (AMD EPYC).", "Together these used 22 vCPU-hours."]}}